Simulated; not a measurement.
{"material": "amorphous SiO₂/largely crystalline HfO₂ with an oxide layer of 50% Li and 50% P", "family": "dipole layers between amorphous silica and largely crystalline hafnia", "design": {"dopant": "Li", "codopant": "P", "share": 50}, "added_cations_1e14_per_cm2": {"Li": 3.63, "P": 3.63}, "method": "Learned potentials made this structure. NEP89 quenched the two films, and PET-MAD relaxed them, and then, with every mass set to 25 u, melted the middle of the stack at 5000 K, held it at 3200 K for 4.5 ps, cooled it to 1400 K in 9 ps and then to 100 K, and relaxed it. r²SCAN at 500 eV (PAW, Γ point, dipole correction) then relaxed it for up to 12 steps, towards 0.12 eV/Å. Atoms tagged 0 stayed where the potentials put them, and those tagged 2 moved as one body. The undoped stacks' and crystalline oxides' values were calculated beforehand in the DFT code, with the same PAW files. A threshold shift is the vacuum step of a blank, which is the same stack with a layer of HfO₂, less this stack's. In trials with P alone, no chain of bonds joined the silica to the hafnia in 3 of 16 cells. The shift of such a cell is that of two separate faces with the oxide between them, and not of a bonded gate stack.", "check_against_measurements": "This method missed its check: for six elements, differences between mean shifts were 0.32 V off, where 0.25 was allowed and predicting no change gives 0.44. That supports a large change's direction, and not its size. The other quantities are unchecked. No measured shift was compared for Li. No measured shift was compared for P.", "limits": "There is no silicon channel, gate metal or fixed charge, and the layer was put at the interface by hand. The potentials have no explicit long-range electrostatics. PET-MAD's energies favour large dipoles more than r²SCAN's do, so it probably exaggerates differences between layers. The slab's free faces can set its gap. The melt's height is fixed by an assumed volume for each oxide, which the added thickness mostly repeats.", "note": "This is one small glass. Its step scatters from glass to glass by 0.6 to 1.2 V, depending on the layer, so only the mean of many is a prediction. A state's shares are as the DFT code divides it among the atoms, and another division would give other shares.", "zero_of_the_shifts": "The blank only adds HfO₂ to HfO₂, which should shift nothing, yet its vacuum step lies 0.26 ± 0.05 V from that of the stack with no layer, for an unknown cause. So the zero of these shifts is unsure by about that much, and those from the blank were mostly more negative than the measured ones.", "threshold_shift_of_all_cells_V": {"mean": -0.717, "standard_error": 0.1, "cells": 127, "mean_from_the_stack_with_no_layer": -0.445}, "r2SCAN": {"vacuum_step_hafnia_less_silica_eV": 0.815, "slab_gap_eV": 2.954, "highest_filled_state_shares": {"Si": 0.0, "O": 0.96, "Hf": 0.04, "Li": 0.0, "P": 0.0}, "lowest_empty_state_shares": {"Si": 0.38, "O": 0.61, "Hf": 0.0, "Li": 0.01, "P": 0.0}, "threshold_shift_V": -2.897, "largest_force_left_eV_per_angstrom": 0.083, "dopants": {"Li": {"effective_coordination_number": 3.01, "oxygen_bond_angstrom": 1.942, "share_of_its_oxygens_on_Si": 0.64, "share_of_its_oxygens_on_Hf": 0.27}, "P": {"effective_coordination_number": 3.92, "oxygen_bond_angstrom": 1.536, "share_of_its_oxygens_on_Si": 0.27, "share_of_its_oxygens_on_Hf": 0.53}}, "Si_O_Si_bridges": 44, "oxygens_on_one_Si": 8, "O_O_bonds": 0}, "structure_from_the_learned_potentials": {"cell_angstrom": [10.5, 10.5, 29.0], "elements": "Si Si Si O O Si O Si O O O O O Si O Si O Si O O O Si O O Si O O O O O Si Si Si O Si Si O Si O O O O Si O Si O O O O O Si Si O O O Si Si O O O Si O O Si O O O O O O O O Hf O O O Hf O O O O O O O O O O O Hf Hf O O O O Hf O Hf Hf Hf Hf Hf O O O O Hf O Hf O Hf Hf O O O O Hf O O Hf O Hf Hf Hf O O Hf Hf O Hf Hf O O O O Hf O O O O O O O O O O O Li O P O O Li O O O O O Li O P P P Li O", "tags": "10000010011110101010001000001111110011000001101000111111111011110110100012221221221222211111122111212121121212221121112221122111221221211122122111111111111111111111", "positions_angstrom": [[4.416, 6.559, 11.985], [4.351, 6.326, 8.954], [2.448, 8.462, 8.105], [2.838, 4.144, 6.265], [7.627, 9.33, 5.407], [5.653, 1.527, 7.854], [5.145, 0.789, 9.197], [7.677, 0.293, 6.102], [6.146, 0.677, 6.535], [0.608, 3.97, 15.338], [5.988, 0.536, 15.543], [3.877, 6.264, 10.48], [3.467, 7.762, 12.577], [7.079, 5.138, 6.208], [6.991, 9.772, 17.729], [1.261, 4.443, 6.515], [10.041, 3.596, 10.331], [0.442, 7.311, 6.456], [4.388, 9.673, 10.977], [1.574, 8.473, 6.722], [0.241, 3.421, 5.714], [9.214, 2.897, 6.03], [6.168, 3.3, 12.87], [8.537, 1.519, 5.371], [8.112, 7.9, 6.037], [5.745, 7.101, 8.796], [7.882, 7.853, 7.658], [10.353, 6.924, 7.907], [8.973, 2.396, 12.827], [9.833, 10.487, 12.023], [0.136, 7.565, 9.403], [9.023, 9.99, 10.735], [7.422, 7.586, 11.539], [0.282, 6.14, 10.186], [7.291, 6.694, 8.647], [4.309, 4.074, 6.944], [6.891, 0.834, 13.052], [6.237, 10.319, 14.183], [3.362, 9.729, 8.453], [4.557, 2.524, 7.256], [8.149, 4.062, 5.646], [8.451, 0.153, 7.52], [8.473, 1.536, 8.388], [9.686, 8.722, 9.968], [3.8, 0.087, 9.755], [7.405, 5.312, 7.799], [1.537, 8.339, 9.421], [3.285, 7.091, 8.019], [7.002, 2.208, 8.458], [9.685, 7.836, 5.603], [3.76, 9.35, 12.492], [7.372, 2.389, 13.472], [7.888, 6.73, 10.178], [4.47, 5.196, 12.793], [7.69, 2.587, 15.022], [10.226, 1.289, 12.952], [2.553, 1.461, 12.024], [8.783, 0.841, 9.853], [1.043, 2.034, 12.251], [4.376, 4.826, 8.378], [4.483, 3.655, 13.419], [5.896, 7.245, 11.843], [3.808, 2.374, 12.5], [0.232, 4.677, 9.518], [0.984, 4.418, 8.135], [2.761, 1.145, 10.393], [2.57, 10.434, 12.665], [9.368, 2.627, 7.628], [7.597, 9.219, 11.183], [7.318, 6.586, 5.473], [1.026, 5.926, 5.877], [5.529, 4.662, 6.018], [0.597, 10.058, 19.317], [3.717, 6.299, 21.806], [6.204, 1.053, 23.566], [3.717, 9.799, 21.808], [5.916, 2.81, 19.403], [6.246, 6.3, 21.609], [0.999, 6.295, 21.63], [5.163, 4.772, 19.924], [6.203, 4.551, 23.563], [3.405, 1.046, 23.626], [4.745, 7.847, 19.894], [8.644, 8.047, 23.629], [0.959, 4.546, 23.586], [6.204, 8.056, 23.559], [8.973, 2.792, 21.814], [8.955, 6.389, 18.601], [5.805, 9.567, 19.346], [4.228, 6.172, 18.578], [2.358, 5.336, 19.339], [9.155, 2.605, 17.116], [3.437, 2.276, 16.428], [6.246, 9.806, 21.605], [2.256, 6.296, 23.209], [7.207, 9.006, 14.122], [0.405, 6.274, 19.263], [7.503, 1.293, 16.72], [10.091, 1.044, 22.109], [0.121, 9.925, 15.829], [7.497, 9.798, 23.194], [2.185, 0.687, 19.731], [1.0, 9.798, 21.628], [5.235, 0.965, 20.02], [0.88, 2.819, 18.416], [2.255, 2.795, 23.209], [10.327, 4.468, 20.031], [10.088, 4.544, 22.112], [7.461, 8.157, 19.581], [7.497, 6.297, 23.196], [2.256, 9.797, 23.21], [8.973, 9.795, 21.812], [0.23, 8.111, 20.012], [8.758, 10.474, 16.015], [6.248, 2.796, 21.606], [9.264, 2.797, 19.042], [3.749, 2.724, 19.009], [7.503, 1.659, 18.805], [7.496, 2.794, 23.195], [3.404, 8.046, 23.625], [4.835, 4.549, 22.09], [2.049, 3.359, 19.783], [7.158, 6.074, 19.651], [1.001, 2.791, 21.627], [3.719, 2.798, 21.81], [8.221, 8.192, 17.649], [3.168, 0.929, 18.026], [2.132, 6.011, 15.165], [4.834, 8.05, 22.088], [4.836, 1.049, 22.089], [3.165, 7.196, 17.163], [0.96, 8.048, 23.586], [8.643, 4.544, 23.627], [1.34, 0.236, 17.322], [10.089, 8.047, 22.111], [7.671, 4.089, 19.516], [9.921, 1.011, 19.95], [9.973, 9.072, 17.755], [0.96, 1.048, 23.586], [8.646, 1.043, 23.628], [0.222, 0.874, 14.41], [8.974, 6.296, 21.817], [3.403, 4.548, 23.624], [4.325, 9.918, 18.038], [9.768, 8.683, 14.26], [0.854, 5.122, 13.122], [6.22, 0.168, 11.314], [5.048, 3.554, 15.0], [1.543, 4.688, 14.38], [6.151, 6.428, 18.017], [4.892, 9.73, 13.534], [10.315, 3.885, 12.187], [4.121, 4.666, 17.075], [1.489, 8.343, 15.725], [0.806, 6.458, 17.267], [5.772, 2.794, 17.254], [8.174, 7.308, 15.606], [0.698, 2.601, 16.591], [8.284, 7.213, 12.905], [1.888, 7.021, 16.338], [8.413, 8.048, 14.294], [4.531, 3.349, 16.446], [9.199, 3.653, 15.565], [2.821, 3.881, 14.125]]}, "structure_after_r2SCAN": {"cell_angstrom": [10.5, 10.5, 29.0], "elements": "Si Si Si O O Si O Si O O O O O Si O Si O Si O O O Si O O Si O O O O O Si Si Si O Si Si O Si O O O O Si O Si O O O O O Si Si O O O Si Si O O O Si O O Si O O O O O O O O Hf O O O Hf O O O O O O O O O O O Hf Hf O O O O Hf O Hf Hf Hf Hf Hf O O O O Hf O Hf O Hf Hf O O O O Hf O O Hf O Hf Hf Hf O O Hf Hf O Hf Hf O O O O Hf O O O O O O O O O O O Li O P O O Li O O O O O Li O P P P Li O", "tags": "10000010011110101010001000001111110011000001101000111111111011110110100012221221221222211111122111212121121212221121112221122111221221211122122111111111111111111111", "positions_angstrom": [[4.381, 6.481, 11.961], [4.351, 6.326, 8.954], [2.448, 8.462, 8.105], [2.838, 4.144, 6.265], [7.627, 9.33, 5.407], [5.653, 1.527, 7.854], [5.143, 0.778, 9.188], [7.677, 0.293, 6.102], [6.146, 0.677, 6.535], [0.532, 3.832, 15.098], [5.945, 0.366, 15.445], [3.833, 6.229, 10.451], [3.412, 7.676, 12.527], [7.079, 5.138, 6.208], [6.976, 9.535, 17.559], [1.261, 4.443, 6.515], [9.966, 3.563, 10.249], [0.442, 7.311, 6.456], [4.36, 9.615, 10.932], [1.574, 8.473, 6.722], [0.241, 3.421, 5.714], [9.214, 2.897, 6.03], [6.154, 3.198, 12.712], [8.537, 1.519, 5.371], [8.112, 7.9, 6.037], [5.745, 7.101, 8.796], [7.882, 7.853, 7.658], [10.353, 6.924, 7.907], [8.936, 2.285, 12.737], [9.798, 10.389, 11.995], [0.14, 7.547, 9.41], [8.981, 9.941, 10.706], [7.384, 7.516, 11.495], [0.278, 6.122, 10.182], [7.291, 6.694, 8.647], [4.309, 4.074, 6.944], [6.854, 0.715, 12.956], [6.231, 10.176, 14.086], [3.362, 9.729, 8.453], [4.557, 2.524, 7.256], [8.149, 4.062, 5.646], [8.451, 0.153, 7.52], [8.473, 1.536, 8.388], [9.67, 8.708, 9.905], [3.797, 0.072, 9.745], [7.405, 5.312, 7.799], [1.542, 8.321, 9.421], [3.285, 7.091, 8.019], [7.002, 2.208, 8.458], [9.685, 7.836, 5.603], [3.716, 9.259, 12.443], [7.326, 2.276, 13.359], [7.896, 6.673, 10.151], [4.464, 5.094, 12.712], [7.623, 2.458, 14.904], [10.198, 1.2, 12.91], [2.502, 1.37, 11.966], [8.754, 0.811, 9.84], [0.994, 1.938, 12.166], [4.376, 4.826, 8.378], [4.456, 3.525, 13.288], [5.855, 7.176, 11.783], [3.803, 2.245, 12.369], [0.222, 4.662, 9.522], [0.984, 4.418, 8.135], [2.702, 1.086, 10.328], [2.523, 10.34, 12.599], [9.368, 2.627, 7.628], [7.558, 9.143, 11.112], [7.318, 6.586, 5.473], [1.026, 5.926, 5.877], [5.529, 4.662, 6.018], [0.579, 9.813, 19.142], [3.628, 6.035, 21.588], [6.116, 0.788, 23.347], [3.629, 9.534, 21.59], [5.863, 2.57, 19.223], [6.158, 6.035, 21.391], [0.911, 6.031, 21.412], [5.11, 4.532, 19.703], [6.115, 4.286, 23.345], [3.316, 0.781, 23.408], [4.66, 7.582, 19.673], [8.556, 7.782, 23.411], [0.87, 4.281, 23.368], [6.116, 7.791, 23.341], [8.885, 2.528, 21.596], [8.904, 6.138, 18.415], [5.743, 9.309, 19.137], [4.17, 5.939, 18.381], [2.304, 5.092, 19.121], [9.124, 2.429, 16.949], [3.392, 2.027, 16.239], [6.158, 9.542, 21.387], [2.167, 6.032, 22.991], [7.202, 8.866, 13.969], [0.363, 6.016, 19.064], [7.481, 1.103, 16.58], [10.003, 0.779, 21.891], [0.088, 9.749, 15.71], [7.408, 9.533, 22.975], [2.152, 0.475, 19.568], [0.912, 9.533, 21.41], [5.15, 0.709, 19.779], [0.865, 2.564, 18.209], [2.167, 2.53, 22.991], [10.275, 4.21, 19.817], [10.0, 4.279, 21.893], [7.386, 7.89, 19.411], [7.408, 6.032, 22.978], [2.167, 9.532, 22.992], [8.885, 9.53, 21.594], [0.168, 7.852, 19.785], [8.718, 10.325, 15.794], [6.16, 2.531, 21.388], [9.23, 2.557, 18.873], [3.706, 2.512, 18.808], [7.467, 1.426, 18.639], [7.408, 2.529, 22.977], [3.316, 7.782, 23.407], [4.747, 4.284, 21.872], [2.0, 3.108, 19.593], [7.092, 5.805, 19.461], [0.912, 2.526, 21.409], [3.631, 2.533, 21.592], [8.173, 7.934, 17.519], [3.157, 0.684, 17.876], [2.07, 5.864, 14.944], [4.746, 7.786, 21.869], [4.748, 0.784, 21.871], [3.129, 6.974, 16.956], [0.871, 7.783, 23.368], [8.554, 4.279, 23.409], [1.336, 0.001, 17.166], [10.001, 7.782, 21.893], [7.621, 3.84, 19.333], [9.876, 0.748, 19.737], [9.906, 8.883, 17.553], [0.872, 0.784, 23.368], [8.558, 0.778, 23.41], [0.227, 0.788, 14.351], [8.886, 6.031, 21.599], [3.314, 4.283, 23.406], [4.268, 9.634, 17.831], [9.762, 8.518, 14.124], [0.857, 4.983, 12.886], [6.16, 0.068, 11.283], [5.002, 3.318, 14.837], [1.497, 4.55, 14.174], [6.106, 6.183, 17.812], [4.878, 9.599, 13.448], [10.173, 3.78, 12.119], [4.045, 4.437, 16.865], [1.466, 8.178, 15.546], [0.75, 6.278, 17.06], [5.719, 2.581, 17.084], [8.142, 7.128, 15.45], [0.687, 2.422, 16.356], [8.273, 7.069, 12.796], [1.841, 6.844, 16.149], [8.402, 7.905, 14.177], [4.47, 3.111, 16.281], [9.121, 3.544, 15.468], [2.779, 3.74, 13.95]]}, "run_times": ["melt and quench of 2 cells with the learned potential PET-MAD, 64 runs (164 atoms): 2,331 to 5,961 s each on 4 vCPUs (AMD EPYC, Intel Xeon).", "r²SCAN relaxation, 128 runs (164 atoms): 110 to 1,378 s each on 16 vCPUs (AMD EPYC, Intel Xeon).", "HSE06 single point, 4 runs (164 atoms): 411 to 694 s each on 16 vCPUs (AMD EPYC, Intel Xeon)."]}